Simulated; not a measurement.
{"formula": "Ba3MgSn2", "space_group": "Ibam", "property": "Bader charges", "method": {"name": "r²SCAN, with Bader's analysis of the density", "program": "our DFT code", "known_error": "In our tests on over 100 crystals, our DFT code's and VASP's mean charges of an element differed by 0.01 e in the median, and by about 0.3 e at most, in perchlorates, where our DFT code's match a calculation with all the electrons."}, "notes": ["Sites are numbered by element in the order of the structure's list, and are given only where an element's atoms differ by 0.05 e or more.", "A Bader charge is not an oxidation state: in a salt it's usually smaller, and in an alloy it also counts how the atoms share the space.", "Our own script averages the atoms' charges, and gives any maximum of the density on a bond between two like atoms of a non-metal or metalloid to those atoms.", "The values leave out spin–orbit coupling."], "caution": "The crystal's structure or ground state is in some doubt; see the notes after the results.", "structure": {"cell": {"a": 8.237, "b": 16.09, "c": 7.333}, "sites": [["Ba", "4a", 0, 0, 0.25], ["Ba", "8j", 0.1884, 0.3229, 0], ["Mg", "4b", 0.5, 0, 0.25], ["Sn", "8j", 0.2116, 0.6091, 0]], "relaxed_in": "r²SCAN", "starting_structure": "a calculated one from the Alexandria database"}, "values": {"mean_charges_e": {"Ba": 1.13, "Mg": 1.33, "Sn": -2.36}, "charges_of_unlike_sites_e": {"Ba1": 1.02, "Ba2": 1.18}, "mean_basin_volumes_Å3": {"Ba": 34.8, "Mg": 10.5, "Sn": 64.0}}, "ground_state": {"method": "r²SCAN", "program": "our DFT code", "energy_above_hull_meV_per_atom": 82, "magnetic_order": "none"}, "notes_on_the_results": {"notes": ["The remaining notes are on the crystal's structure and ground state.", "In r²SCAN, a gap as narrow as this crystal's is often half the real one, or less."]}, "run_times": {"this_property": ["Our DFT code, r²SCAN single point with Bader charges (12 atoms, 75 k-points): 27 s on 4 vCPUs (AMD EPYC)."]}}